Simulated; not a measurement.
{"property": "capture of carriers at a defect's level", "host": "α-Al₂O₃", "formula": "Al2O3", "space_group": "R-3c", "defect": "Ca on a site of Al next to Si on a site of Al", "symbol": "Ca_Al–Si_Al", "level": "(-1/-2)", "method": "Every value is calculated by DFT, and not measured, in our plane-wave PAW DFT code. Each is under its method's name: the screened hybrid HSE06; DD-r²SCAN, which is r²SCAN with a share of 1/ε∞ = 0.322 of unscreened exact exchange; the middle-range hybrid HISS; or plain r²SCAN, whose gap is too narrow. The cell has 190 sites, on r²SCAN's lattice, with one mean-value k-point and smooth cutoffs centred on 510 eV (HSE06 and HISS) and 540 eV (DD-r²SCAN and r²SCAN). Each charge's start came from a search of many sites, shapes and spins in r²SCAN and HSE06, on an earlier build. HSE06 relaxed those starts. To find two states that a downhill path joins, one charge's structure is then given the other charge and relaxed. Each method relaxed both states at those spins, and followed each along the line through the minima, with closed shells kept unpolarised. Lower electronic states were searched for at both minima's structures, and not at the other points. The points take a looser SCF tolerance than the default, which moved a test's energy by under 0.2 meV. Where the carrier leaves its orbital on the defect, the difference of the two curves is extended as a straight line. Levels have Kumagai and Oba's correction (Phys. Rev. B 89, 195205), and count from that method's own band edges. The ions beyond the cell are added, as a second vibration that a point charge displaces, to the relaxation energies, Huang–Rhys factors, light, barriers and cross-sections. Cross-sections follow Alkauskas, Yan and Van de Walle (Phys. Rev. B 90, 075202), on each method's anharmonic curves. All take HSE06's electron–phonon coupling with the bands within 26 meV of the edge, uncorrected for the cell's charge, and a point charge's Sommerfeld factor at HSE06's harmonic mean mass. That analysis is by our own code. There is no spin–orbit coupling, dispersion term, vibrational entropy or narrowing of the gap by vibrations.", "lab_check": {"result": "This kind missed most of the marks that were set before it was compared with measurements. Only its levels passed. The figures are HSE06's, mostly for Si, Ge and GaN, and no gate oxide or silicon nitride was checked.", "levels": "Passed in HSE06 and DD-r²SCAN, and missed in the other two. 55 of 57 were found, and missed by 0.13 eV on average (10% of the gap), and by up to 0.67. DD-r²SCAN's missed by 0.13, HISS's by 0.18 and r²SCAN's by 0.28. Differences within a host missed by 0.14 eV, which is 90% of their mean size, though those over 0.2 eV had the right sign in 93% of pairs. The only three in oxides (Ga₂O₃ and ZnO) were all about 0.4 eV too shallow (34 to 71% of their depth). HSE06's gaps of GaN and AlN are 8% too narrow, and the other hybrids' 5 to 16% too wide. Oxides' gaps may be further off.", "relaxation_energies": "Missed. 20 were too large by 0.17 eV on average (53% of the measured mean), as an offset and not a factor, and the other hybrids' were larger still. In GaN about 0.07 eV of that comes from how the measured ones are defined. Changes within a host were good to 28%, and those over 0.1 eV had the right sign in 96% of pairs. Ten phonon energies were 37% too low, largely as they leave out the ions beyond the cell.", "light": "Missed. All 16 energies were too low, by 0.45 eV on average (17%; DD-r²SCAN's missed by 12% and HISS's by 11%) and by up to 1.3 in ZnO, though changes over 0.2 eV within a host all had the right sign. Ten widths in GaN were within 11% on average, but their order was unreliable.", "cross_sections": "Missed badly. 30 of 44 got a value. The 16 that release under three times their relaxation energy were off by a median factor of 10, and by up to 10⁵. The other 14 were off by a median factor of about 6,000, and by up to 10¹⁰ or more, nearly all too low, as were all 7 at attractive centres.", "barriers": "Missed. The cross-sections' own had a value for only 11, which missed by 0.02 eV on average, or as much as their size. Of the 16 classical barriers on the curves, 8 were under 0.1 eV, and the rest were 0.12 to 2.3 eV. So a high barrier or a small cross-section here doesn't show that the real capture is slow."}, "known_error": "A random sample, of 69 levels of 25 defects, was repeated in HSE06 in a cell about twice as large, at one k-point. In gaps over 2 eV the levels moved by 0.3% of the gap on average, the relaxation energies by 1.5% of their mean and the barriers by 5% of theirs. In narrower gaps those were 1.3%, 7% and 27%, the last mostly in a few cases. Cross-sections typically moved under twofold, but at worst by over 10⁵ (in Ge). By the later, fuller set of those repeats, about one in nine distances between the minima, and one in seven Huang–Rhys factors, moved by 10% or more. Searching 26 crossings in all coordinates changed their barriers by about 20% of their mean, and lowered 5 by over 0.1 eV. In a small cell, VASP's HSE06 repeated 172 sums of the two relaxation energies to 0.3% of their mean in the wider gaps, and to 0.5% in the narrower. In one more it ended in another electronic state, and was 55% higher. A barrier that rests on an extended curve is rough. Searching 61 defects again, with three times the random moves, found a lower state at 7 of their 183 stable charges (4%).", "definitions": "Q is the mass-weighted distance along the straight line from the higher charge's minimum (x = 0) to the lower's (x = 1). A charge's relaxation energy is its energy at the other's structure above its own minimum. Its phonon energy is from the cell's curvature along Q about that minimum, and its Huang–Rhys factor counts the phonons in its relaxation. A barrier on the curves is the least classical energy at which the two states meet, with the carrier at its band's edge. Tunnelling or a crossing off the line can make a real activation energy far lower, and a repulsive centre's field adds to it. Marcus's is (released − λ)²/4λ, for the mean relaxation energy λ, where the two are within twofold. A capture is inverted if it releases more than the final charge's relaxation energy. Light's energies are vertical ones, between the level and that band's edge. They're given where they lie in the gap and both charges keep the carrier on the defect, and don't show that it glows. A width is at half height, for a Gaussian. It takes one vibration along the line for all those in the cell, and so is narrower than they would give wherever soft and stiff ones both take part. A cross-section is for direct capture by many phonons alone, into one final structure, and is the coefficient over √(3kT/m), with the density-of-states mass. It leaves out capture through excited or hydrogen-like states, other vibrations, Auger capture and light, so a real one can be far larger. The carrier is taken to be in its band, though many oxides trap holes by themselves. A host's atom between the sites, with an empty site beside it, has sometimes just swung aside by about 1 Å, with its bonds whole. A small v is a vacancy.", "notes_with_values_in_HSE06_unless_they_name_another_method": ["Some of these results are doubtful; see the notes after them."], "band_gap_eV": {"HSE06": 8.11, "DD-r²SCAN": 10.15, "HISS": 9.45, "r²SCAN": 7.15}, "level_above_valence_band_eV": {"HSE06": 5.96, "DD-r²SCAN": 7.24, "HISS": 6.73, "r²SCAN": 5.3}, "distance_between_the_minima_u½Å": {"HSE06": 1.96, "DD-r²SCAN": 2.02, "HISS": 2.03, "r²SCAN": 1.97}, "longest_move_of_an_atom_Å": {"HSE06": 0.22, "DD-r²SCAN": 0.22, "HISS": 0.22, "r²SCAN": 0.22}, "part_of_each_relaxation_energy_from_ions_beyond_the_cell_eV": 0.39, "states": [{"charge": -1, "net_spin_μB": 1, "structure_in_HSE06": "One Ca lies on a 6-fold site of Al, with 6 O at 2.04 to 2.32 Å. One Si lies between the sites, with 3 O at 1.62 to 1.67 Å. A 6-fold site of Al is empty, 3.16 Å from the Ca and 1.22 Å from the Si. Those two atoms are 2.90 Å apart.", "relaxation_energy_eV": {"HSE06": 1.95, "DD-r²SCAN": 2.11, "HISS": 2.12, "r²SCAN": 1.94}, "phonon_energy_meV": {"HSE06": 57, "DD-r²SCAN": 58, "HISS": 57, "r²SCAN": 56}, "Huang_Rhys_factor": {"HSE06": 31.0, "DD-r²SCAN": 33.0, "HISS": 34.0, "r²SCAN": 31.0}}, {"charge": -2, "net_spin_μB": 0, "structure_in_HSE06": "One Ca lies on a 6-fold site of Al, with 6 O at 2.06 to 2.33 Å. One Si lies between the sites, with 3 O at 1.66 to 1.73 Å. A 6-fold site of Al is empty, 3.15 Å from the Ca and 1.34 Å from the Si. Those two atoms are 2.83 Å apart.", "relaxation_energy_eV": {"HSE06": 2.01, "DD-r²SCAN": 2.2, "HISS": 2.25, "r²SCAN": 1.97}, "phonon_energy_meV": {"HSE06": 65, "DD-r²SCAN": 66, "HISS": 66, "r²SCAN": 64}, "Huang_Rhys_factor": {"HSE06": 29.0, "DD-r²SCAN": 31.0, "HISS": 32.0, "r²SCAN": 28.0}}], "electron_capture": {"reaction": "Ca_Al–Si_Al(-1) + e⁻ → Ca_Al–Si_Al(-2)", "centre": "repulsive", "energy_released_eV": {"HSE06": 2.15, "DD-r²SCAN": 2.91, "HISS": 2.71, "r²SCAN": 1.85}, "barrier_on_the_curves_eV": {"HSE06": 0.0, "DD-r²SCAN": 0.07, "HISS": 0.03, "r²SCAN": 0.0}, "Marcus's_barrier_eV": {"HSE06": 0.0, "DD-r²SCAN": 0.07, "HISS": 0.03, "r²SCAN": 0.0}, "emitted_light_eV": {"HSE06": 0.14, "DD-r²SCAN": 0.71, "HISS": 0.46}, "absorbed_light_that_frees_the_carrier_eV": {"HSE06": 4.11, "DD-r²SCAN": 5.02, "HISS": 4.84, "r²SCAN": 3.79}, "direct_multiphonon_cross_section_at_300_K_cm²": {"HSE06": 1.1e-15, "DD-r²SCAN": 2.9e-16, "HISS": 6.6e-16, "r²SCAN": 1.1e-15}, "its_range_among_the_hybrids_in_decades": 0.6, "in_HSE06": {"coupling_eV_per_u½Å": 0.17, "coupling_taken_at": "Ca_Al–Si_Al(-2)", "Sommerfeld_factor_at_300_K": 0.011, "coefficient_at_300_K_cm³_per_s": 2e-08, "cross_section_cm²": {"150 K": 3e-16, "450 K": 1.8e-15}, "its_activation_energy_near_300_K_eV": 0.04}}, "hole_capture": {"reaction": "Ca_Al–Si_Al(-2) + h⁺ → Ca_Al–Si_Al(-1)", "centre": "attractive", "energy_released_eV": {"HSE06": 5.96, "DD-r²SCAN": 7.24, "HISS": 6.73, "r²SCAN": 5.3}, "barrier_on_the_curves_eV": {"HSE06": "over 2.5", "DD-r²SCAN": "over 2.5", "HISS": "over 2.5"}, "Marcus's_barrier_eV": {"HSE06": 2.0, "DD-r²SCAN": "over 2.5", "HISS": 2.36, "r²SCAN": 1.43}, "emitted_light_eV": {"HSE06": 4.01, "DD-r²SCAN": 5.13, "HISS": 4.61, "r²SCAN": 3.36}, "its_width_at_0_K_eV": {"HSE06": 0.84, "DD-r²SCAN": 0.88, "HISS": 0.88, "r²SCAN": 0.84}, "absorbed_light_that_frees_the_carrier_eV": {"HSE06": 7.98, "DD-r²SCAN": 9.44, "HISS": 8.98}, "doubts_on_the_cross_section": "In HSE06 the capture releases over three times its relaxation energy, where one vibration gives far too little, and other routes usually take over. An attractive centre often captures much faster through its hydrogen-like states.", "direct_multiphonon_cross_section_at_300_K_cm²": {"HSE06": "under 1e-24", "DD-r²SCAN": "under 1e-24", "HISS": "under 1e-24", "r²SCAN": "under 1e-24"}, "in_HSE06": {"coupling_eV_per_u½Å": 0.015, "coupling_taken_at": "Ca_Al–Si_Al(-1)", "Sommerfeld_factor_at_300_K": 31.0}}, "agreement_between_methods": {"the_level_lies": {"in the gap's upper half": "HSE06, DD-r²SCAN, HISS and r²SCAN"}, "the_lower_barrier_on_the_curves_is": {"the electron's": "HSE06, DD-r²SCAN, HISS and r²SCAN"}, "the_electron's_capture_is": {"inverted": "HSE06, DD-r²SCAN and HISS", "not inverted": "r²SCAN"}, "the_hole's_capture_is": {"inverted": "HSE06, DD-r²SCAN, HISS and r²SCAN"}, "range_of_λ_among_the_hybrids_as_percent_of_its_mean": 10}, "atoms_in_HSE06": {"orbital_that_takes_the_carrier": "By Löwdin's projections at x = 0.5 and one k-point, which can make like atoms differ, it has 45% on Si1 (mostly p), 10% on Al1 (mostly p), 8% on O11 (mostly p), 7% on O12 (mostly p) and 7% on O13 (mostly p), and 2% on the half of the atoms that is furthest from the defect.", "columns": "atom | place at x = 0, in Å from the defect's middle | move to x = 1, in Å | moments at x = 0 and 1, in μB | Bader charges likewise", "nearest_atoms": ["Ca1 | -1.65 0.95 0.54 | 0.03 -0.03 0.05 | 0.01 0.00 | 1.53 1.53", "Si1 | 0.86 -0.49 0.34 | -0.02 0.03 0.13 | 0.41 0.00 | 2.50 1.79", "O1 | 0.36 0.99 -0.10 | 0.01 0.04 -0.03 | 0.05 0.00 | -1.69 -1.70", "O2 | 2.48 -0.56 -0.01 | -0.01 0.00 0.01 | 0.05 0.00 | -1.73 -1.74", "O3 | -0.05 -1.84 -0.02 | -0.02 -0.01 -0.01 | 0.06 0.00 | -1.73 -1.73", "O4 | -2.69 2.59 -0.08 | 0.02 -0.03 0.00 | 0.00 0.00 | -1.67 -1.68", "O5 | -2.42 -0.86 -0.10 | -0.01 0.00 0.00 | 0.00 0.00 | -1.68 -1.68", "O6 | 1.56 -1.78 -2.29 | 0.00 0.00 -0.02 | 0.00 0.00 | -1.71 -1.71", "O7 | -0.76 -0.46 -2.27 | 0.00 0.00 -0.01 | 0.00 0.00 | -1.71 -1.71", "O8 | 1.58 0.89 -2.34 | 0.01 0.00 -0.02 | 0.00 0.00 | -1.71 -1.71", "O9 | -3.14 0.97 2.23 | -0.03 0.02 0.02 | 0.00 0.00 | -1.69 -1.69", "O10 | -0.77 2.22 2.22 | 0.01 0.00 0.01 | 0.00 0.00 | -1.69 -1.69", "O11 | -0.92 -0.47 2.23 | -0.18 -0.05 0.12 | 0.09 0.00 | -1.68 -1.70", "O12 | 1.59 -2.01 2.15 | 0.05 -0.12 0.05 | 0.08 0.00 | -1.72 -1.73", "O13 | 1.77 0.98 2.16 | 0.08 0.14 0.04 | 0.08 0.00 | -1.72 -1.73", "Al1 | 0.78 -0.47 2.98 | -0.05 0.01 -0.16 | 0.08 0.00 | 2.58 2.54", "Al2 | -1.60 0.92 3.40 | -0.02 -0.01 0.03 | 0.01 0.00 | 2.59 2.59", "Al3 | 3.18 0.92 3.48 | -0.01 0.00 0.01 | 0.01 0.00 | 2.59 2.59", "Al4 | 0.79 -3.22 3.48 | 0.01 0.00 0.00 | 0.01 0.00 | 2.59 2.59", "O14 | 2.25 -0.46 4.28 | 0.00 0.00 -0.01 | 0.00 0.00 | -1.73 -1.72", "O15 | 0.08 -1.74 4.32 | -0.01 -0.01 -0.01 | 0.00 0.00 | -1.73 -1.73"]}, "curves_in_HSE06": {"columns": "x | Q in u½Å | the cell's energy in eV above its own minimum, of Ca_Al–Si_Al(-1) | of Ca_Al–Si_Al(-2). Brackets mark a point that the curve leaves out, as one charge's electrons are changing their state there or before it, and a dash one that wasn't obtained.", "points": ["-1.38 | -2.71 | 2.566 | –", "-1.00 | -1.96 | 1.389 | (4.502)", "-0.65 | -1.26 | 0.592 | (3.522)", "-0.30 | -0.60 | 0.135 | 2.519", "0.00 | 0.00 | 0.000 | 1.619", "0.25 | 0.49 | 0.094 | 0.961", "0.50 | 0.98 | 0.380 | 0.446", "0.75 | 1.47 | 0.867 | 0.116", "1.00 | 1.96 | 1.560 | 0.000", "1.28 | 2.50 | 2.577 | 0.152", "1.55 | 3.03 | 3.821 | 0.612", "1.82 | 3.56 | 5.329 | 1.412", "2.10 | 4.11 | 7.139 | 2.613"]}, "host_crystal": {"primitive_cell_Å": ["-4.7596 0.0000 0.0000", "2.3798 -4.1219 0.0000", "-2.3798 1.3740 4.3321"], "supercell_matrix": [[-2, -3, -1], [0, 2, -1], [3, 0, -1]], "nearest_image_Å": 12.7, "means_over_directions_in_r²SCAN": {"optical_permittivity": 3.1, "static_permittivity": 10.1, "mean_longitudinal_optical_phonon_meV": 108}, "masses_of_one_band_and_valley_in_HSE06": {"electron": {"density_of_states": 0.38, "harmonic_mean": 0.38}, "hole": {"density_of_states": 2.1, "harmonic_mean": 0.9}}}, "notes_on_the_results": {"notes_with_values_in_HSE06_unless_they_name_another_method": ["This Ca_Al–Si_Al(-1) lies 0.62 eV above the lowest that was found at that charge, and so is metastable. The level between the two charges' lowest states is at 6.58 eV from the valence band's edge.", "In Ca_Al–Si_Al(-1), Si has left its site.", "Ca_Al–Si_Al(-1) is never the lowest charge (a negative U), by at least 0.73 eV: 0 and -2 are equal at 7.32 eV from the valence band's edge.", "In Ca_Al–Si_Al(-2), Si has left its site."]}, "run_times": ["HSE06 relaxation and search for lower electronic states in our DFT code, 4 runs (190 atoms): 19 to 51 s each on one H100.", "HSE06 in our DFT code: both charges' relaxations, the points of both curves, and the searches for lower electronic states (190 atoms): 189 s on one H100.", "HSE06 relaxation of the perfect supercell, and band edges in the primitive cell, in our DFT code (190 atoms): 22 s on one H200.", "HSE06 electron–phonon couplings with the band edges in our DFT code (190 atoms): 101 s on one H100.", "DD-r²SCAN in our DFT code: both charges' relaxations, the points of both curves, and the searches for lower electronic states (190 atoms): 188 s on one H100.", "DD-r²SCAN relaxation of the perfect supercell, and band edges in the primitive cell, in our DFT code (190 atoms): 14 s on one H200.", "HISS in our DFT code: both charges' relaxations, the points of both curves, and the searches for lower electronic states (190 atoms): 223 s on one H100.", "HISS relaxation of the perfect supercell, and band edges in the primitive cell, in our DFT code (190 atoms): 28 s on one H200.", "r²SCAN in our DFT code: both charges' relaxations, the points of both curves, and the searches for lower electronic states (190 atoms): 679 s on 32 vCPUs (Intel Xeon 6975P-C).", "r²SCAN relaxation of the perfect supercell, and band edges in the primitive cell, in our DFT code (190 atoms): 12 s on 32 vCPUs (AMD EPYC)."]}